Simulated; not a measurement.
{"formula": "Ca3GaAs3", "space_group": "Pnma", "property": "phonon spectrum", "method": {"name": "harmonic phonons by finite displacements in r²SCAN", "program": "The DFT code for the forces and phonopy 4.13 for the interpolation, with our own scripts for the force constants and sums", "known_error": "In our tests of r²SCAN on insulators without moments, the highest optical frequency at Γ, without any longitudinal shift, was typically 1.3% from the measured one (91 crystals) and the entropy at 298 K 1.2% (62), with nine in ten within about 6 and 4%, but one soft polar mode was 30% too low."}, "notes": ["The force constants are from frozen waves at 8 distinct wavevectors, on a superlattice that is at least 8 Å across.", "The LO–TO splitting is from Born charges and ε∞ found by perturbation theory with r²SCAN.", "The optical frequencies at Γ are without the shift of the longitudinal modes.", "On a superlattice under 10 Å across the displacements may be off by 5% or more, since it has few of the long waves on which they rest.", "The sums over the modes are given whether or not the crystal survives to each temperature, and leave out anharmonicity and thermal expansion.", "An instability between the calculated wavevectors could be missed, as could a weak one to a uniform strain.", "The Debye temperature is that of a Debye spectrum with the same mean frequency, and can lie far from the usual one, which rests on the sound waves.", "The dispersion's lines are in the reciprocal axes of the conventional cell, and run from Γ up to the wave that doubles the primitive cell. A point with * is interpolated, which is least sure for the lowest branches, and can make a real mode imaginary. At ζ = 0 the longitudinal modes have their shift for that direction. On a superlattice under 10 Å across, a low mode with * can be off by half or more, as one was in our test of HfVGe.", "Wavevectors q are in the reciprocal axes of the conventional cell."], "structure": {"cell": {"a": 12.216, "b": 4.192, "c": 13.42}, "sites": [["Ca", "4c", 0.0647, 0.25, 0.1084], ["Ca", "4c", 0.2733, 0.25, 0.2847], ["Ca", "4c", 0.3526, 0.25, 0.9991], ["Ga", "4c", 0.0625, 0.25, 0.7025], ["As", "4c", 0.0421, 0.25, 0.3506], ["As", "4c", 0.1057, 0.25, 0.8864], ["As", "4c", 0.2483, 0.25, 0.6225]], "relaxed_in": "r²SCAN", "starting_structure": "a calculated one from the Materials Project"}, "values": {"has_imaginary_modes": false, "highest_frequency_cm-1": 267, "optical_frequencies_at_gamma_cm-1": [51, 54, 59, 63, 63, 68, 72, 77, 78, 82, 84, 84, 89, 94, 98, 100, 100, 102, 102, 109, 112, 113, 116, 116, 122, 123, 129, 131, 133, 136, 136, 138, 144, 144, 145, 146, 148, 151, 151, 158, 158, 162, 163, 168, 168, 173, 174, 176, 176, 178, 178, 179, 180, 182, 182, 182, 184, 185, 187, 189, 197, 201, 201, 207, 212, 212, 213, 213, 214, 215, 221, 225, 229, 234, 236, 241, 246, 258, 258, 263, 264], "highest_longitudinal_frequency_at_gamma_cm-1": 267, "frequencies_at_zone_boundary_cm-1": {"q = (0, 0, 1/2)": [34, 34, 35, 35, 53, 53, 61, 61, 65, 65, 70, 70, 83, 83, 90, 90, 98, 98, 100, 100, 103, 103, 112, 112, 115, 115, 119, 119, 123, 123, 135, 135, 137, 137, 141, 141, 142, 142, 149, 149, 151, 151, 156, 156, 168, 168, 171, 171, 172, 172, 178, 178, 178, 178, 181, 181, 182, 182, 183, 183, 188, 188, 198, 198, 202, 202, 213, 213, 213, 213, 214, 214, 220, 220, 226, 226, 239, 239, 250, 250, 258, 258, 262, 262], "q = (1/2, 0, 0)": [37, 37, 38, 38, 56, 56, 60, 60, 66, 66, 76, 76, 86, 86, 89, 89, 94, 94, 99, 99, 107, 107, 107, 107, 113, 113, 116, 116, 122, 122, 132, 132, 136, 136, 138, 138, 145, 145, 148, 148, 158, 158, 158, 158, 164, 164, 171, 171, 171, 171, 176, 176, 178, 178, 181, 181, 182, 182, 184, 184, 187, 187, 193, 193, 202, 202, 207, 207, 213, 213, 214, 214, 228, 228, 232, 232, 238, 238, 250, 250, 256, 256, 265, 265], "q = (1/2, 0, 1/2)": [43, 43, 47, 47, 48, 48, 49, 49, 69, 69, 80, 80, 87, 87, 89, 89, 93, 93, 97, 97, 107, 107, 111, 111, 112, 112, 114, 114, 118, 118, 131, 131, 138, 138, 141, 141, 148, 148, 150, 150, 150, 150, 155, 155, 166, 166, 172, 172, 173, 173, 176, 176, 179, 179, 180, 180, 182, 182, 184, 184, 185, 185, 190, 190, 206, 206, 207, 207, 214, 214, 214, 214, 227, 227, 232, 232, 242, 242, 247, 247, 258, 258, 262, 262], "q = (0, 1/2, 0)": [74, 74, 84, 84, 85, 85, 89, 89, 90, 90, 98, 98, 101, 101, 105, 105, 107, 107, 115, 115, 120, 120, 122, 122, 126, 126, 130, 130, 134, 134, 135, 135, 139, 139, 144, 144, 145, 145, 148, 148, 152, 152, 161, 161, 169, 169, 172, 172, 173, 173, 174, 174, 180, 180, 180, 180, 181, 181, 188, 188, 195, 195, 200, 200, 201, 201, 207, 207, 208, 208, 212, 212, 215, 215, 217, 217, 234, 234, 238, 238, 249, 249, 252, 252], "q = (0, 1/2, 1/2)": [74, 74, 82, 82, 84, 84, 89, 89, 93, 93, 95, 95, 101, 101, 107, 107, 110, 110, 116, 116, 120, 120, 122, 122, 123, 123, 131, 131, 133, 133, 135, 135, 142, 142, 144, 144, 145, 145, 148, 148, 153, 153, 158, 158, 168, 168, 171, 171, 172, 172, 172, 172, 180, 180, 181, 181, 184, 184, 188, 188, 193, 193, 197, 197, 203, 203, 204, 204, 208, 208, 213, 213, 215, 215, 219, 219, 233, 233, 239, 239, 246, 246, 253, 253], "q = (1/2, 1/2, 0)": [79, 79, 79, 79, 88, 88, 88, 88, 94, 94, 94, 94, 106, 106, 106, 106, 110, 110, 110, 110, 121, 121, 121, 121, 126, 126, 126, 126, 133, 133, 133, 133, 140, 140, 140, 140, 145, 145, 145, 145, 163, 163, 163, 163, 169, 169, 169, 169, 175, 175, 175, 175, 179, 179, 179, 179, 185, 185, 185, 185, 197, 197, 197, 197, 201, 201, 201, 201, 209, 209, 209, 209, 220, 220, 220, 220, 236, 236, 236, 236, 251, 251, 251, 251], "q = (1/2, 1/2, 1/2)": [80, 80, 80, 80, 88, 88, 88, 88, 90, 90, 90, 90, 108, 108, 108, 108, 114, 114, 114, 114, 119, 119, 119, 119, 125, 125, 125, 125, 133, 133, 133, 133, 141, 141, 141, 141, 144, 144, 144, 144, 164, 164, 164, 164, 169, 169, 169, 169, 175, 175, 175, 175, 178, 178, 178, 178, 184, 184, 184, 184, 196, 196, 196, 196, 203, 203, 203, 203, 207, 207, 207, 207, 221, 221, 221, 221, 236, 236, 236, 236, 250, 250, 250, 250]}, "dispersion_cm-1": {"(ζ, 0, 0)": {"ζ = 0": [0, 0, 0, 51, 54, 59, 63, 65, 70, 72, 77, 78, 82, 84, 84, 89, 94, 98, 99, 100, 101, 102, 109, 112, 113, 116, 116, 122, 123, 129, 133, 134, 135, 136, 138, 144, 145, 145, 146, 148, 151, 152, 158, 158, 162, 163, 168, 169, 173, 174, 176, 176, 178, 178, 180, 182, 182, 182, 184, 185, 185, 187, 189, 197, 201, 207, 211, 212, 213, 213, 214, 215, 221, 225, 229, 234, 234, 241, 246, 250, 258, 258, 264, 267], "ζ = 1/4*": [19, 20, 30, 52, 53, 56, 59, 63, 66, 69, 79, 83, 84, 84, 86, 88, 94, 96, 96, 101, 103, 104, 109, 110, 113, 114, 116, 119, 121, 128, 131, 134, 135, 136, 138, 141, 145, 145, 146, 150, 152, 156, 158, 158, 162, 166, 167, 169, 174, 174, 175, 175, 179, 179, 181, 182, 182, 182, 183, 183, 184, 189, 190, 195, 201, 204, 207, 213, 213, 214, 215, 215, 220, 227, 231, 233, 237, 238, 248, 250, 256, 258, 264, 266], "ζ = 1/2": [37, 37, 38, 38, 56, 56, 60, 60, 66, 66, 76, 76, 86, 86, 89, 89, 94, 94, 99, 99, 107, 107, 107, 107, 113, 113, 116, 116, 122, 122, 132, 132, 136, 136, 138, 138, 145, 145, 148, 148, 158, 158, 158, 158, 164, 164, 171, 171, 171, 171, 176, 176, 178, 178, 181, 181, 182, 182, 184, 184, 187, 187, 193, 193, 202, 202, 207, 207, 213, 213, 214, 214, 228, 228, 232, 232, 238, 238, 250, 250, 256, 256, 265, 265]}, "(0, ζ, 0)": {"ζ = 0": [0, 0, 0, 51, 54, 59, 63, 63, 68, 72, 77, 78, 82, 84, 84, 89, 94, 99, 100, 100, 101, 102, 109, 112, 113, 116, 117, 122, 123, 129, 131, 133, 135, 136, 138, 144, 145, 145, 146, 148, 151, 151, 158, 158, 162, 163, 168, 169, 173, 174, 176, 176, 178, 178, 179, 180, 182, 182, 184, 185, 187, 189, 197, 201, 201, 204, 207, 212, 212, 213, 214, 215, 221, 225, 229, 234, 236, 241, 246, 252, 258, 258, 263, 264], "ζ = 1/4*": [56, 58, 67, 69, 70, 74, 75, 76, 80, 83, 85, 86, 90, 93, 93, 95, 105, 109, 111, 111, 115, 120, 121, 121, 123, 124, 128, 128, 130, 131, 134, 134, 136, 138, 138, 139, 139, 140, 142, 145, 152, 157, 163, 163, 164, 165, 167, 167, 172, 174, 176, 178, 180, 181, 182, 185, 187, 187, 189, 190, 192, 193, 193, 194, 198, 202, 202, 204, 209, 213, 215, 217, 218, 223, 225, 232, 238, 239, 240, 241, 242, 243, 247, 255], "ζ = 1/2": [74, 74, 84, 84, 85, 85, 89, 89, 90, 90, 98, 98, 101, 101, 105, 105, 107, 107, 115, 115, 120, 120, 122, 122, 126, 126, 130, 130, 134, 134, 135, 135, 139, 139, 144, 144, 145, 145, 148, 148, 152, 152, 161, 161, 169, 169, 172, 172, 173, 173, 174, 174, 180, 180, 180, 180, 181, 181, 188, 188, 195, 195, 200, 200, 201, 201, 207, 207, 208, 208, 212, 212, 215, 215, 217, 217, 234, 234, 238, 238, 249, 249, 252, 252]}, "(0, 0, ζ)": {"ζ = 0": [0, 0, 0, 51, 54, 59, 63, 63, 68, 72, 77, 78, 82, 84, 84, 90, 94, 98, 99, 100, 101, 104, 109, 112, 113, 116, 116, 122, 123, 130, 131, 133, 136, 138, 139, 144, 145, 145, 146, 148, 151, 151, 158, 158, 163, 168, 168, 172, 173, 174, 176, 178, 178, 179, 180, 180, 182, 182, 182, 184, 185, 189, 197, 201, 201, 207, 212, 212, 213, 213, 214, 215, 221, 221, 225, 230, 234, 236, 246, 252, 258, 258, 263, 264], "ζ = 1/4*": [18, 18, 28, 46, 48, 60, 63, 63, 68, 69, 74, 75, 81, 83, 85, 93, 95, 98, 99, 100, 102, 105, 107, 114, 116, 116, 117, 119, 122, 127, 134, 135, 137, 137, 139, 142, 143, 146, 146, 149, 151, 153, 157, 157, 164, 169, 170, 171, 172, 173, 177, 178, 178, 179, 180, 180, 182, 182, 183, 183, 186, 188, 197, 200, 201, 205, 212, 213, 213, 213, 214, 215, 221, 221, 225, 227, 237, 238, 246, 252, 257, 260, 261, 264], "ζ = 1/2": [34, 34, 35, 35, 53, 53, 61, 61, 65, 65, 70, 70, 83, 83, 90, 90, 98, 98, 100, 100, 103, 103, 112, 112, 115, 115, 119, 119, 123, 123, 135, 135, 137, 137, 141, 141, 142, 142, 149, 149, 151, 151, 156, 156, 168, 168, 171, 171, 172, 172, 178, 178, 178, 178, 181, 181, 182, 182, 183, 183, 188, 188, 198, 198, 202, 202, 213, 213, 213, 213, 214, 214, 220, 220, 226, 226, 239, 239, 250, 250, 258, 258, 262, 262]}}, "density_of_states": {"bin_width_cm-1": 20, "percent_of_modes": [0, 1, 2, 6, 9, 10, 14, 9, 13, 13, 10, 7, 6, 0]}, "mean_frequency_cm-1": 155, "mean_frequency_by_element_cm-1": {"Ca": 168, "Ga": 155, "As": 142}, "debye_temperature_of_the_mean_frequency_K": 298, "widest_gap_cm-1": 0, "zero_point_energy_meV_per_atom": 28.9, "vibrational_free_energy_meV_per_atom": {"50 K": 28, "100 K": 25, "200 K": 5, "298 K": -26, "600 K": -164, "1000 K": -406}, "vibrational_entropy_J_per_K_mol_atoms": {"50 K": 3.3, "100 K": 11.6, "200 K": 25.4, "298 K": 34.6, "600 K": 51.6, "1000 K": 64.2}, "isochoric_heat_capacity_J_per_K_mol_atoms": {"50 K": 7.4, "100 K": 16.6, "200 K": 22.3, "298 K": 23.7, "600 K": 24.6, "1000 K": 24.8}, "isochoric_specific_heat_at_298_K_J_per_g_K": 0.4, "mean_on_site_force_constant_N_per_m": {"Ca": 73, "Ga": 114, "As": 101}, "rms_displacement_along_one_axis_at_298_K_Å": {"Ca": 0.104, "Ga": 0.094, "As": 0.093}, "rms_displacement_along_one_axis_at_0_K_Å": {"Ca": 0.054, "Ga": 0.044, "As": 0.043}, "rms_displacement_by_axis_at_298_K_Å": {"Ca": {"a": 0.104, "b": 0.101, "c": 0.107}, "Ga": {"a": 0.096, "b": 0.091, "c": 0.096}, "As": {"a": 0.094, "b": 0.089, "c": 0.096}}}, "ground_state": {"method": "r²SCAN", "program": "dft", "energy_above_hull_meV_per_atom": 0, "magnetic_order": "none"}, "notes_on_the_results": {"notes": ["The zone's boundary is listed only where a wave doubles the cell. The softest mode there has 55% of its kinetic energy on As, 28% on Ca and 17% on Ga, and moves the atoms mostly along a.", "The spectrum has no gap wider than 6 cm⁻¹.", "The remaining notes are on the crystal's structure and ground state.", "At its size, the gap in r²SCAN is typically 20 to 40% too narrow, by our tests, and can be under half the real one."]}, "run_times": {"this_property": ["r²SCAN single point, 115 runs: from 32 s (28 atoms, 96 k-points) to 2.9 min (56 atoms, 48 k-points) on 16 vCPUs, summing to 3.6 h.", "r²SCAN DFPT permittivity and Born charges with their ground state (28 atoms, 81 k-points, 216-point k-mesh for the density and further k-points of its own for the field's response): 4.3 min on 16 vCPUs (AMD EPYC).", "phonopy, phonon spectrum and thermal properties from given force constants (28 atoms): 8 s on 4 vCPUs (Intel Xeon).", "phonopy, phonon density of states from given force constants (28 atoms): 2 s on 4 vCPUs (Intel Xeon).", "phonopy, phonon dispersion from given force constants (28 atoms): 2 s on 4 vCPUs (Intel Xeon).", "Together these used 59 vCPU-hours."]}}